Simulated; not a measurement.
{"formula": "TlAgV2O6", "space_group": "C2/c", "property": "spin–orbit splittings at the band edges", "method": {"name": "r²SCAN with spin–orbit coupling", "program": "dft", "known_error": "In our tests on 11 semiconductors with no atom heavier than tellurium, r²SCAN's split-off energies were typically 5% under the measured ones (in Carrier and Wei, arXiv:cond-mat/0403409), while its gaps are usually too narrow, and its spin splittings have had only one test against measurement (Sakano et al., arXiv:1205.3005)."}, "notes": ["The bands, and so the gap, were made self-consistent with spin–orbit coupling, with no atom moved.", "The crystal has an inversion, which with time reversal keeps every level twofold, so no band's spins are split.", "Coordinates of k are in the reciprocal axes of the conventional cell.", "The remaining notes are on the crystal's structure and ground state.", "r²SCAN puts Cu's and Ag's filled d levels too high, so such a compound's gap is typically 0.8 to 1.5 eV too narrow, and can close."], "values": {"r²SCAN_gap_without_the_coupling_eV": 2.38, "r²SCAN_gap_with_the_coupling_eV": 2.35, "valence_top_at": "zone-boundary point k = (1, 0, 0)", "conduction_bottom_at": "near k = (0.58, 0, −0.21)", "valence_spin_splitting_meV": 0, "valence_spin_splitting_coefficient_α_eV_Å": 0, "conduction_spin_splitting_meV": 0, "conduction_spin_splitting_coefficient_α_eV_Å": 0}, "structure": {"cell": {"a": 10.743, "b": 10.184, "c": 5.839, "beta": 103.48}, "sites": [["Tl", "4e", 0, 0.2142, 0.25], ["Ag", "4e", 0, 0.6063, 0.25], ["V", "8f", 0.2139, 0.0822, 0.7834], ["O", "8f", 0.127, 0.4234, 0.1501], ["O", "8f", 0.1553, 0.0115, 0.0198], ["O", "8f", 0.1628, 0.2339, 0.7308]], "relaxed_in": "r²SCAN", "starting_structure": "a measured one from the Crystallography Open Database"}, "ground_state": {"method": "r²SCAN", "program": "dft", "energy_above_hull_meV_per_atom": 0, "magnetic_order": "none"}, "notes_on_the_results": {"notes": ["Without the coupling, neither edge is a threefold level that lies clear of the other bands, so no split-off energy is given."]}, "run_times": {"this_property": ["r²SCAN+SOC single point with band energies (20 atoms, 36 k-points, with a search for the band edges over many further k-points): 27 s on 16 vCPUs (AMD EPYC)."]}}